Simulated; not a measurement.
{"formula": "HgCdSeS", "space_group": "R3m", "property": "Bader charges", "method": {"name": "r²SCAN+rVV10, with Bader's analysis of the density", "program": "our DFT code", "known_error": "In our tests on over 100 crystals, our DFT code's and VASP's mean charges of an element differed by 0.01 e in the median, and by about 0.3 e at most, in perchlorates, where our DFT code's match a calculation with all the electrons."}, "notes": ["A Bader charge is not an oxidation state: in a salt it's usually smaller, and in an alloy it also counts how the atoms share the space.", "Our own script averages the atoms' charges, and gives any maximum of the density on a bond between two like atoms of a non-metal or metalloid to those atoms.", "The values leave out spin–orbit coupling.", "The remaining notes are on the crystal's structure and ground state.", "The ground state's two gaps alone don't show whether spin–orbit coupling has inverted the bands."], "caution": "The crystal's structure or ground state is in some doubt; see the notes after the results.", "values": {"mean_charges_e": {"Hg": 0.46, "Cd": 0.91, "Se": -0.54, "S": -0.84}, "mean_basin_volumes_Å3": {"Hg": 26.1, "Cd": 21.4, "Se": 30.8, "S": 29.5}}, "structure": {"cell": {"a": 4.239, "c": 20.782}, "sites": [["Hg", "3a", 0, 0, 0], ["Cd", "3a", 0, 0, 0.4917], ["Se", "3a", 0, 0, 0.6192], ["S", "3a", 0, 0, 0.1227]], "relaxed_in": "r²SCAN+rVV10", "starting_structure": "a calculated one from the Alexandria database"}, "ground_state": {"method": "r²SCAN+rVV10", "program": "our DFT code", "energy_above_hull_meV_per_atom": 37, "magnetic_order": "none"}, "notes_on_the_results": {"notes": ["The remaining notes are on the crystal's structure and ground state.", "In r²SCAN+rVV10, a gap as narrow as this crystal's is often half the real one, or less."]}, "run_times": {"this_property": ["Our DFT code, r²SCAN+rVV10 single point with Bader charges (4 atoms, 392 k-points): 12 s on 4 vCPUs (AMD EPYC)."]}}